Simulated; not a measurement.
{"formula": "V2Fe2Co", "space_group": "Cmcm", "property": "magnetic ground state among collinear orders", "method": {"name": "r²SCAN", "program": "dft", "known_error": "On metals of V to Ni other than oxides and halides in our tests, it told rightly whether a magnet has a net moment or is an antiferromagnet in 82 of 96, made strong magnets' net moments 14% too large on average, and gave moments to 13 of 22 that have no magnetic order. Its competing phases and elements may have used any of our builds. Put on one zero, their energies agreed within 0.13 meV per atom in nine of ten, but about one magnetic run in fifty ended in another state."}, "notes": ["The moments are spins alone, and a site's is that within a sphere whose radius is about 0.4 of its atom's shortest bond.", "A label such as V1 counts that element's sites, in the structure's order.", "The polarisation is averaged over about 0.1 eV.", "Moments that are too large can reverse the polarisation's sign, as they do in iron.", "r²SCAN puts the magnetic metals Cr, Fe and Co too low in energy beside many of their compounds, so one that has been made can seem unstable, most of all where that element is among its competing phases.", "In our tests r²SCAN made most magnetic metals' net moments too large, a few by over half. A weak moment can be several times too large, and even a large one may not be real."], "caution": "Some of these results are doubtful; see the notes after them.", "structure": {"cell": {"a": 2.904, "b": 20.377, "c": 4.076}, "sites": [["V", "4c", 0, 0.0497, 0.25], ["V", "4c", 0, 0.8478, 0.25], ["Fe", "4c", 0, 0.2491, 0.25], ["Fe", "4c", 0, 0.4478, 0.25], ["Co", "4c", 0, 0.6507, 0.25]], "relaxed_in": "r²SCAN", "starting_structure": "a calculated one from the Alexandria database"}, "values": {"magnetic_order": "ferrimagnetic", "kind_of_order_is_decided_in_this_method": true, "net_moment_μB_per_formula_unit": 4.41, "magnetisation_T": 0.85, "site_moments_μB": {"V1": -0.69, "V2": -0.81, "Fe1": 2.64, "Fe2": 2.18, "Co": 1.72}, "spin_polarisation_at_fermi_level_percent": 32, "list_of_orders": [{"order": "parallel spins on Fe1, Fe2 and Co with V1 and V2 opposed", "energy_meV_per_magnetic_atom": 0}, {"order": "spins opposed in all of the Fe1–V2 pairs at 2.48 Å, all of the Fe2–V1 pairs at 2.50 Å, none of the Fe2–V2 pairs at 2.50 Å and all of the Fe2–V1 pairs at 2.53 Å (0.3 to 0.9 μB on V)", "energy_meV_per_magnetic_atom": 17.7}, {"order": "spins opposed in all of the Fe1–V2 pairs at 2.48 Å, all of the Fe2–V1 pairs at 2.50 Å, half of the Fe2–V2 pairs at 2.50 Å and none of the Fe2–V1 pairs at 2.53 Å (0.3 to 0.9 μB on V)", "energy_meV_per_magnetic_atom": 21}, {"order": "Fe opposed to V and Co (spins opposed in all of the Fe1–V2 pairs at 2.48 Å, all of the Fe2–V1 pairs at 2.50 Å, all of the Fe2–V2 pairs at 2.50 Å and all of the Fe2–V1 pairs at 2.53 Å) (1.1 μB on V and 1.3 μB on Co)", "energy_meV_per_magnetic_atom": 56}]}, "ground_state": {"method": "r²SCAN", "program": "dft", "energy_above_hull_meV_per_atom": 103}, "notes_on_the_results": {"notes": ["By their coarse meshes of k-points, the list's energies can be several meV off.", "Spins are opposed in all of the Fe1–V2 pairs at 2.48 Å and in all of the Co–V2 pairs at 2.50 Å.", "This is the lowest state found from 42 collinear starts. The list's distances and energies, per V or Fe or Co atom, are from rougher runs with fewer k-points, on the structure relaxed from parallel spins. With the two compared states relaxed and with the full k-points, the best other state whose large spins aren't parallel lies 15.2 meV per V or Fe or Co atom higher. The list leaves out further states, from +24 up."]}}